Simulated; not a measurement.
{"formula": "Sc6Ru5Pt", "space_group": "Cmmm", "property": "electric field gradients and quadrupole couplings", "method": {"name": "r²SCAN", "program": "dft", "known_error": "In our tests on 74 crystals, 83 quadrupole couplings of various elements lay typically 10% from the measured ones, and within 25% four times in five, though small ones can be far off."}, "notes": ["Spin–orbit coupling is left out, which can move the gradients at and beside Pt. In our tests it moved some heavy elements' by next to nothing, and Bi's in Bi₂Se₃ by over half."], "caution": "Some of these results are doubtful; see the notes after them.", "structure": {"cell": {"a": 4.535, "b": 13.578, "c": 6.4}, "sites": [["Sc", "4k", 0, 0, 0.2445], ["Sc", "8n", 0, 0.3308, 0.2478], ["Ru", "2b", 0.5, 0, 0], ["Ru", "4i", 0, 0.166, 0], ["Ru", "4j", 0, 0.166, 0.5], ["Pt", "2c", 0.5, 0, 0.5]], "relaxed_in": "r²SCAN", "starting_structure": "a calculated one from the Alexandria database"}, "values": {"sites": null}, "ground_state": {"method": "r²SCAN", "program": "dft", "energy_above_hull_meV_per_atom": 0, "magnetic_order": "none"}, "notes_on_the_results": {"notes": ["The gradients are for atoms at rest. Vzz is the tensor's principal value of largest size, in 10²¹ V/m², and η its asymmetry. A site's number counts its element's sites in the structure's order. None is given as a value, since a gradient at Pt didn't settle.", "The gradient at Pt didn't settle, since its Vzz of about +0.63 changes by 1.42 on a coarser mesh of k-points.", "Vzz at other sites: Sc1 +0.17 (with η = 0.94, so of unsure sign), Sc2 −0.09, Ru1 +3.94, Ru2 +0.86, Ru3 −1.84. Vzz at Sc1 and Ru3 is unsure, since it changes much with the k-points.", "At another element's site that isn't called unsure, a coarser mesh of k-points may change the gradient by up to a quarter, or by 0.04 × 10²¹ V/m² where it is small."]}, "run_times": {"this_property": ["r²SCAN single point with electric field gradients (12 atoms, 960 k-points, 800 eV cutoff): 34 s on 16 vCPUs (Intel Xeon).", "r²SCAN single point with electric field gradients (12 atoms, 432 k-points, 800 eV cutoff): 72 s on 4 vCPUs (AMD EPYC).", "Together these used 14 vCPU-minutes."]}}